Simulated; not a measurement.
{"formula": "TlNiCrS3", "space_group": "P2_1/m", "property": "relaxed structure and formation energy", "method": {"name": "r²SCAN", "program": "our DFT code", "known_error": "On magnetic metals in our tests, it missed measured formation enthalpies by 0.08 eV per atom and volumes by 2% on average. Its competing phases and elements may have used any of our builds. Put on one zero, their energies agreed within 0.13 meV per atom in nine of ten, but about one magnetic run in fifty ended in another state."}, "notes": ["A learned potential took the relaxation's first steps, and DFT finished it. No distortion of lower symmetry was looked for, except any that an order of spins or orbitals brings, so the crystal may be unstable against one.", "The values with spin–orbit coupling rest on a further run, with no atom moved and the spins started along c. All the others leave it out. In our tests on six compounds, our DFT code and VASP differed by 0.01 eV per atom on average in the coupling's effect on the formation energy.", "The hull is built from a list of measured and predicted phases of these elements, in the same method. Most of those were relaxed by a learned potential and then loosely by DFT, which in a few left the potential's cell as it was.", "In our tests the cohesive energies of 22 transition metals missed by 0.4 eV per atom on average, and a compound carries its elements' errors in proportion.", "Without spin–orbit coupling, which lowers free atoms of Tl, Pb, Bi and Po, the cohesive energy is too high.", "The states at the Fermi level are averaged over about 0.1 eV.", "A label such as S1 counts that element's sites, in the structure's order.", "Our list of phases has no other structure of this formula, so none was compared.", "Without a U, r²SCAN can turn an insulating sulfide or selenide with moments into a metal, as r²SCAN did GaV₄S₈ in our tests, though most such metals had no gap in HSE06 either.", "r²SCAN can give a metal moments that are too large, or that the real one lacks, and can choose the wrong order."], "caution": "Some of these results are doubtful; see the notes after them.", "values": {"formation_energy_eV_per_atom": -0.677, "energy_above_hull_meV_per_atom": 59, "cohesive_energy_eV_per_atom": 3.86, "band_gap_eV": 0.0, "states_at_fermi_level_per_eV_per_atom": 0.22, "unenhanced_sommerfeld_coefficient_mJ_per_K2_per_mol_of_atoms": 0.51, "density_g_per_cm3": 5.52, "volume_Å3_per_atom": 20.63, "magnetic_order": "ferrimagnetic", "kind_of_order_is_decided_in_this_method": false, "net_moment_μB_per_formula_unit": 1.18, "formation_energy_with_spin_orbit_eV_per_atom": -0.652, "band_gap_with_spin_orbit_eV": 0.0, "states_at_fermi_level_with_spin_orbit_per_eV_per_atom": 0.22, "dimensions_of_bonding": 3, "is_polar": false, "nearest_neighbours_Å": {"Ni–S": 2.22, "Cr–S": 2.36, "Tl–S": 3.09}, "neighbours": {"Tl": "7 S at 3.09 to 3.54 Å and 2 Tl at 3.58 Å [1 more S at 4.05 Å]", "Ni": "4 S (1 at 2.22, 2 at 2.23 and 1 at 2.30 Å) and 2 Ni at 2.55 Å [NiS₄ tetrahedron, angles 106 to 115°]", "Cr": "6 S at 2.36 to 2.52 Å [CrS₆ octahedron, angles 84 to 96°]", "S1": "3 Cr (1 at 2.36 and 2 at 2.44 Å) and 2 Tl at 3.09 Å", "S2": "3 Ni (2 at 2.23 and 1 at 2.30 Å), 1 Cr at 2.52 Å and 3 Tl (1 at 3.46 and 2 at 3.54 Å)", "S3": "1 Ni at 2.22 Å, 2 Cr at 2.41 Å and 2 Tl at 3.19 Å"}, "shortest_distances_of_other_pairs_Å": {"Ni–Cr": 3.04, "Cr–Cr": 3.56, "Tl–Ni": 3.78, "Tl–Cr": 3.87}, "lowest_mixture_of_other_formulas": [{"formula": "TlCr3S5", "space_group": "C2/m", "share_of_atoms": 0.5, "formation_energy_eV_per_atom": -0.988, "structure_is_from": "the Materials Project"}, {"formula": "Tl2Ni3S4", "space_group": "Fmmm", "share_of_atoms": 0.5, "formation_energy_eV_per_atom": -0.485, "structure_is_from": "OQMD"}], "energy_above_that_mixture_meV_per_atom": 59}, "structure": {"cell": {"a": 7.695, "b": 3.581, "c": 9.715, "beta": 112.38}, "sites": [["Tl", "2e", 0.007, 0.25, 0.2819], ["Ni", "2e", 0.526, 0.25, 0.5995], ["Cr", "2e", 0.4645, 0.25, 0.1452], ["S", "2e", 0.3368, 0.25, 0.8828], ["S", "2e", 0.6551, 0.25, 0.4218], ["S", "2e", 0.7325, 0.25, 0.8334]], "relaxed_in": "r²SCAN", "before_relaxation": {"source": "a calculated one from the Alexandria database", "space_group": "P2_1/m", "cell": {"a": 7.911, "b": 3.511, "c": 9.269, "beta": 113.73}, "sites": [["Tl", "2e", 0.0005, 0.25, 0.2722], ["Ni", "2e", 0.5238, 0.25, 0.608], ["Cr", "2e", 0.47, 0.25, 0.1661], ["S", "2e", 0.3491, 0.25, 0.8817], ["S", "2e", 0.664, 0.25, 0.432], ["S", "2e", 0.7408, 0.25, 0.8488]]}}, "notes_on_the_results": {"notes": ["Through its 7 S, Tl shares faces with 2 Tl and 1 Cr, edges with 2 Tl, 3 Ni and 1 Cr, and corners with 5 Ni and 8 Cr. Through its 4 S, Ni shares edges with 3 Tl, 2 Ni and 2 Cr, and corners with 5 Tl, 2 Ni (Ni–S–Ni 107°) and 1 Cr. Through its 6 S, Cr shares a face with 1 Tl, edges with 1 Tl, 2 Ni and 4 Cr, and corners with 8 Tl and 1 Ni.", "The formation energy is relative to hcp Tl, ferromagnetic fcc Ni, antiferromagnetic bcc Cr and orthorhombic S₈.", "The magnetic order is undecided, since the lowest states are too close to rank with confidence.", "It has no gap, as the valence and conduction bands overlap, by at least 0.64 eV.", "With spin–orbit coupling it has no gap, as the valence and conduction bands, of both spins together, overlap by at least 0.65 eV. Without it there is none, as they overlap by at least 0.64 eV. The two overlaps come from different k-points, so a change in them needn't all be the coupling's."]}, "run_times": {"relaxation_and_ground_state": ["The learned potential PET-OMat, first guess at the structure, which DFT may not use (12 atoms): 12 s on 4 vCPUs (AMD EPYC).", "Our DFT code, r²SCAN single point (12 atoms, 48 k-points, spin-polarised): 9.1 min on 4 vCPUs (Intel Xeon).", "Our DFT code, r²SCAN relaxation, 6 runs (spin-polarised): from 35 s (12 atoms, 160 k-points, 6 steps) to 99 s (24 atoms, 100 k-points, 11 steps) on 16 vCPUs, summing to 5.5 min.", "Our DFT code, r²SCAN single point (12 atoms, 192 k-points, light settings): 27 s on 4 vCPUs (Intel Xeon).", "Our DFT code, r²SCAN single point, 30 runs (spin-polarised, light settings): from 6 s (12 atoms, 200 k-points) to 82 s (24 atoms, 100 k-points) on 16 vCPUs, summing to 13 min.", "Our DFT code, r²SCAN single point with band energies, 5 runs (12 atoms, 360 k-points, spin-polarised): from 20 s (bands at 270 k-points) to 42 s (bands at 45 k-points) on 16 vCPUs, summing to 2.7 min.", "Our DFT code, r²SCAN single point with density of states (12 atoms, 72 k-points, 576-point k-mesh for the density of states, spin-polarised): 10 s on 16 vCPUs (AMD EPYC).", "Our DFT code, r²SCAN+SOC single point with density of states (12 atoms, 72 k-points, 576-point k-mesh for the density of states): 70 s on 16 vCPUs (Intel Xeon).", "Our DFT code, r²SCAN+SOC single point with band energies (12 atoms, 72 k-points, bands at 21 k-points): 27 s on 16 vCPUs (Intel Xeon).", "Together these used 6.8 vCPU-hours."]}}